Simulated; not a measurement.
{"formula": "Pr2O2Te", "space_group": "I4/mmm", "property": "point defect", "of": {"defect": "F on Te's site"}, "method": {"name": "HSE06 supercell at one k-point, with the atoms held where r²SCAN left them after a search in PBEsol, and corrected for its size", "program": "VASP 6.6.1, with our DFT code for the band gap and the permittivities, and pydefect 0.10.1 for the correction"}, "notes": ["Charges from +1 to −1 were calculated, in a supercell of 60 atoms whose images lie 11.6 Å apart. There, at one mean-value k-point, away from Γ, VASP relaxed eleven defect structures with PBEsol, and then, with r²SCAN, the best at each charge that the defect held. A relaxation stops, often at its first step in the second functional, once it is predicted to gain under 4 meV more in the first or 8 meV in the second, and that gain is counted. One that runs out of steps may have up to 50 meV left. The size correction (after Kumagai and Oba) uses a static permittivity of 14 to 23 by axis.", "Only the nearest neighbours are listed, so longer bonds may be left out.", "A shallow level's depth isn't the hybrid's own, since the model takes its mass and permittivity from the study in r²SCAN.", "The remaining notes are on the crystal's structure and ground state.", "Pr is calculated as trivalent, with its 4f electrons held in the core, so their moment and levels are left out. Its PAW file is pslibrary's, regenerated with an added f projector that was set by agreement with VASP.", "Pr's filled 4f level can really lie above the anions' bands, and narrow the gap greatly.", "The gap in r²SCAN is usually too narrow, unless a real 4f level lies inside it.", "With spin–orbit coupling a gap in r²SCAN is usually too narrow, so it needn't be nearer the real one than the gap without.", "The ground state's values with spin–orbit coupling are our DFT code's without it, plus the changes that VASP finds in r²SCAN, since our DFT code can't add it with our PAW files that hold 4f electrons in the core."], "caution": "Some of these results are doubtful; see the notes after them.", "structure": {"cell": {"a": 4.097, "c": 13.063}, "sites": [["Pr", "4e", 0, 0, 0.3406], ["O", "4d", 0, 0.5, 0.25], ["Te", "2a", 0, 0, 0]], "relaxed_in": "r²SCAN", "starting_structure": "a measured one from the Crystallography Open Database"}, "values": {"host_band_gap_eV": 2.36, "stable_charges": [1, 0], "transition_levels": [{"charges": "+1/0", "above_valence_band_eV": 2.29, "below_conduction_band_eV": 0.07, "kind": "shallow donor"}]}, "ground_state": {"method": "r²SCAN", "program": "our DFT code", "energy_above_hull_meV_per_atom": 0, "magnetic_order_without_4f_moments": "none"}, "notes_on_the_results": {"notes": ["VASP then ran HSE06 on two of the defect's structures and on the perfect cell, with the atoms held. Those are the states that were stable in r²SCAN or might become so, and the hybrid hasn't tested any other charge. The valence-band top is the perfect cell's highest level, moved by r²SCAN's step from its k-point to the true top, and the gap of 2.4 eV is HSE06's by our DFT code. These values leave out spin–orbit coupling, which narrows the ground state's gap by 0.12 eV. The 4f electrons of Pr are held in the core, so any band edge, level or trapping that they would bring is left out.", "As the Fermi level rises through the gap, the defect's charge goes from +1 to 0. (+1/0) is shallow: no deeper state of its electron was found, and a hydrogen-like model with a calculated band mass of 2 free-electron masses binds it by roughly 0.074 eV. No negative state was found to be stable in the gap.", "Counting from the valence-band top, the study from r²SCAN's energies, in the same gap, has (+1/0) shallow, about 0.074 eV from the conduction-band bottom by a hydrogen-like model.", "At a charge of +1, it has 2 Pr at 2.41 Å, 2 Te at 3.25 Å and 4 O at 3.53 Å, where Te had 8 Pr at 3.57 Å, 8 O at 3.86 Å and 4 Te at 4.10 Å (of which 6 Pr are now 3.96 to 5.01 Å away, 4 O are now 4.65 Å away and 2 Te are now 4.98 Å away), and lies 1.6 Å off the site.", "In HSE06 some of the charge is in a band at a charge of 0, so that state is left out.", "At a charge of −1 the extra electrons spread widely from each of the search's usual starting structures that settled in PBEsol, whose conduction band lies too low. So four distorted starting structures were relaxed again at a k-point where that band lies 0.09 eV higher. None gave a settled structure with those electrons localised in the gap. A DX centre isn't ruled out.", "These further numbers aren't settled. A state at a charge of 0 isn't counted, since some of the charge is in a band. If it is counted, then by HSE06's own states, at +1 and 0, (+1/0) lies 0.17 eV below the conduction-band bottom. The energy of so spread an electron depends on the cell. At its one k-point, the perfect crystal's lowest empty level lies 0.03 eV above the conduction-band bottom, and the electron gains up to 0.10 eV by exchange with itself.", "The remaining notes are on the crystal's structure and ground state.", "The ground state's band edges weren't searched for again with spin–orbit coupling, so its gap with that may be too wide."], "on_the_method": {"known_error": "Twenty donors' levels were 0.13 eV from measured ones on average, but the eight deeper than 0.1 eV were 0.3 off and the worst 1.2."}}, "run_times": {"this_property": ["Our DFT code, r²SCAN single point (5 atoms, 100 k-points): 9 s on 4 vCPUs (Intel Xeon).", "Our DFT code, HSE06 single point with band energies (5 atoms, 147 k-points, bands at 4 k-points): 44 s on 16 vCPUs (AMD EPYC).", "Our DFT code, r²SCAN single point with band energies (5 atoms, 147 k-points, bands at 4 k-points): 11 s on 4 vCPUs (Intel Xeon).", "Our DFT code, r²SCAN DFPT Γ-point phonons, permittivity and Born charges with their ground state (5 atoms, 147 k-points, 256-point k-mesh for the field's response in a reduced basis, 1,872-point k-mesh for the sum of the electric susceptibility): 3.2 min on 4 vCPUs (Intel Xeon).", "pydefect, finite-size charge corrections, 11 runs: 2 to 4 s each on 4 vCPUs, summing to 33 s.", "Its runs, timed or not, include those on the perfect crystal, and the semilocal search for the defect's structures."]}}